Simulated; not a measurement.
{"guest": "Hf", "face": "TiN(100)", "about": "Hf in place of Ti, from the face inwards. That bears on whether it gathers at the face of a growing film of TiN, or is buried in it.", "method": "Plane-wave PAW DFT in VASP 6.6.1, with its usual datasets at 450 eV. rev-vdW-DF2 made the structures, from the proposals of the learned potential PET-MAD. RPBE, BEEF-vdW and r²SCAN+rVV10 are single points on those, with all lengths scaled to each one's own lattice. The face is an ideal one, in a small cell with no other defect, and energies are electronic unless they say otherwise. The slab is Ti48N48, 10.6 Å thick with its lowest 32 atoms held, in a cell of 0.72 nm² by 24.1 Å. Its k-mesh is 3×3 for structures and 4×4 shifted for energies, which are extrapolated from a Gaussian smearing of 0.2 eV, and have a dipole correction. The slab's runs have no spin, and each state was tested for a magnet from one start in rev-vdW-DF2. Against rev-vdW-DF2's, lengths are +1.1% in RPBE, +0.6% in BEEF-vdW, +0.0% in r²SCAN+rVV10. The guest is counted from solid Hf, and the atom that it replaces from solid Ti, which needn't be in equilibrium with this compound.", "search": "One Ti atom was replaced in each of 3 of its planes. At each site, PET-MAD relaxed 32 starts up to 1.5 Å off the site, and DFT the lowest one or two that stayed within 2.4 Å of it and left the other atoms on theirs. Any structure in which whole planes of the film had slid was set aside, even if lower, since these values are for the unfaulted film. The guest may be lower between the atoms, on top of the face, or where a neighbour has filled the site, none of which is sought here, and nor is any barrier.", "known_errors": ["Our check against measurements, mostly quoted ones, had only lone atoms in pure metals, with no halogen and only two on a lattice site. It added the interstitials' zero-point energies. For the deepest H's energy against the enthalpy of solution in the bulk, in 14 cases (H), rev-vdW-DF2 was off by a mean 0.11 eV (24% of their mean size), and by 21% in the changes between them, which met our mark. The first figure is 42% in RPBE, 52% in BEEF-vdW and 23% in r²SCAN+rVV10. For the face's state against the deepest, beside the enthalpy of segregation, in 15 cases (C, S, Si and H), rev-vdW-DF2 was off by a mean 0.29 eV (23% of their mean size), and by 56% in the changes between them, which missed our mark. The first figure is 25% in RPBE, 25% in BEEF-vdW and 30% in r²SCAN+rVV10. Those on a lattice site were off by 0.70 eV (50%) and 0.75 eV (79%), against measurements that we had marked beforehand as weak.", "In random samples, the differences between a case's states and tops moved by a mean 0.01 eV (1% of their mean size) and at most 0.10 eV, in 174 cases, with two more k-points each way in rev-vdW-DF2. Lone atoms' formation energies then moved by a mean 0.01 eV (1% of their mean size) and at most 0.14 eV, in 171 cases. The Bader charges' grid wasn't tested.", "Our DFT code, a second code with its own datasets, differed on the energies between states and tops by a mean 0.02 eV (1% of their mean size) and at most 0.14 eV, in 122 cases, and in r²SCAN+rVV10 by a mean 0.02 eV (1% of their mean size) and at most 0.15 eV, in 122 cases. It didn't repeat the formation energies.", "On lattice sites, a larger slab moved those differences in rev-vdW-DF2 by a mean 0.11 eV (13% of their mean size) and at most 0.53 eV, in 18 cases, and the formation energies by a mean 0.09 eV (5% of their mean size) and at most 0.59 eV, in 20 cases.", "Between the atoms, a larger slab moved those differences in rev-vdW-DF2 by a mean 0.08 eV (4% of their mean size) and at most 0.37 eV, in 9 cases, and the formation energies by a mean 0.05 eV (4% of their mean size) and at most 0.20 eV, in 9 cases.", "With three times the starts, on the same potential, 1 of 119 states and 1 of 15 tops were new or over 0.05 eV lower."], "sites": [{"site_under_the_outermost_atoms_Å": 0.2, "the_guest_lies": "in the site", "formation_energy_eV": {"rev-vdW-DF2": -0.19, "RPBE": -0.26, "BEEF-vdW": -0.22, "r²SCAN+rVV10": -0.26, "range": "0.07 eV, 30% of their mean size", "signs": "agree"}, "energy_over_that_at_4.2_Å_eV": {"rev-vdW-DF2": -0.45, "RPBE": -0.45, "BEEF-vdW": -0.43, "r²SCAN+rVV10": -0.47, "range": "0.04 eV, 9% of their mean size", "signs": "agree"}, "in_rev-vdW-DF2": {"move_off_the_site_Å": 0.15, "height_over_the_clean_face's_outermost_atoms_Å": -0.02, "nearest_neighbours_Å": {"N": [2.08, 2.16, 2.16, 2.16, 2.16], "Ti": [3.05, 3.05, 3.05, 3.05, 3.06, 3.06, 3.06, 3.06]}, "bader_charge_e": 2.05, "largest_move_of_a_film_atom_Å": 0.06, "it_and_its_neighbours_Å": "Hf 0.00 0.00 -0.02; N 0.00 0.00 -2.10; N 0.00 2.16 0.04; N 2.16 0.00 0.04; N -2.16 0.00 0.04; N 0.00 -2.16 0.04; Ti 0.00 -2.13 -2.20; Ti -2.13 0.00 -2.20; Ti 2.13 0.00 -2.20; Ti 0.00 2.13 -2.20; Ti 2.16 2.16 -0.17; Ti -2.16 2.16 -0.17; Ti -2.16 -2.16 -0.17; Ti 2.16 -2.16 -0.17"}}, {"site_under_the_outermost_atoms_Å": 2.2, "the_guest_lies": "in the site", "formation_energy_eV": {"rev-vdW-DF2": 0.48, "RPBE": 0.42, "BEEF-vdW": 0.45, "r²SCAN+rVV10": 0.46, "range": "0.06 eV, 13% of their mean size", "signs": "agree"}, "energy_over_that_at_4.2_Å_eV": {"rev-vdW-DF2": 0.23, "RPBE": 0.23, "BEEF-vdW": 0.24, "r²SCAN+rVV10": 0.25, "range": "0.02 eV, 8% of their mean size", "signs": "agree"}, "in_rev-vdW-DF2": {"move_off_the_site_Å": 0.03, "height_over_the_clean_face's_outermost_atoms_Å": -2.17, "nearest_neighbours_Å": {"N": [2.16, 2.16, 2.16, 2.16, 2.16, 2.24], "Ti": [2.96, 2.96, 2.96, 2.96, 2.99, 2.99, 2.99, 2.99, 3.02, 3.02, 3.02, 3.02]}, "bader_charge_e": 1.9, "largest_move_of_a_film_atom_Å": 0.06, "it_and_its_neighbours_Å": "Hf 0.00 0.00 -2.17; N 2.16 0.00 -2.13; N 0.00 2.16 -2.13; N -2.16 0.00 -2.13; N 0.00 -2.16 -2.13; N 0.00 0.00 -4.33; N 0.00 0.00 0.06; Ti -2.14 0.00 -0.13; Ti 2.14 0.00 -0.13; Ti 0.00 2.14 -0.13; Ti 0.00 -2.14 -0.13; Ti -2.14 0.00 -4.26; Ti 0.00 2.14 -4.26; Ti 2.14 0.00 -4.26; Ti 0.00 -2.14 -4.26; Ti -2.13 2.13 -2.19; Ti -2.13 -2.13 -2.19; Ti 2.13 2.13 -2.19; Ti 2.13 -2.13 -2.19"}}, {"site_under_the_outermost_atoms_Å": 4.2, "the_guest_lies": "in the site", "formation_energy_eV": {"rev-vdW-DF2": 0.26, "RPBE": 0.19, "BEEF-vdW": 0.21, "r²SCAN+rVV10": 0.22, "range": "0.07 eV, 32% of their mean size", "signs": "agree"}, "in_rev-vdW-DF2": {"move_off_the_site_Å": 0.0, "height_over_the_clean_face's_outermost_atoms_Å": -4.25, "nearest_neighbours_Å": {"N": [2.15, 2.15, 2.15, 2.15, 2.16, 2.17], "Ti": [3.0, 3.0, 3.0, 3.0, 3.03, 3.03, 3.03, 3.03, 3.05, 3.05, 3.05, 3.05]}, "bader_charge_e": 1.98, "largest_move_of_a_film_atom_Å": 0.07, "it_and_its_neighbours_Å": "Hf 0.00 0.00 -4.25; N -2.15 0.00 -4.28; N 0.00 -2.15 -4.28; N 0.00 2.15 -4.28; N 2.15 0.00 -4.28; N 0.00 0.00 -6.41; N 0.00 0.00 -2.08; Ti 0.00 2.14 -2.15; Ti 2.14 0.00 -2.15; Ti -2.14 0.00 -2.15; Ti 0.00 -2.14 -2.15; Ti -2.14 -2.14 -4.23; Ti -2.14 2.14 -4.23; Ti 2.14 -2.14 -4.23; Ti 2.14 2.14 -4.23; Ti -2.15 0.00 -6.41; Ti 0.00 -2.15 -6.41; Ti 0.00 2.15 -6.41; Ti 2.15 0.00 -6.41"}}], "run_times": ["a search with the learned potential PET-MAD, 4 runs (96 atoms): 50 to 76 s each on 16 vCPUs (AMD EPYC).", "rev-vdW-DF2 single point on a slab in our DFT code, 4 runs (96 atoms): 71 to 170 s each on 16 vCPUs (AMD EPYC, Intel Xeon).", "r²SCAN+rVV10 single point on a slab in our DFT code, 4 runs (96 atoms): 172 to 605 s each on 16 vCPUs (AMD EPYC)."]}